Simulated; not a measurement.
{"property": "hyperfine couplings of a paramagnetic defect, as ESR and ENDOR would see them", "host": "SiGe, ordered as zinc blende (the real alloy is random)", "formula": "SiGe", "defect": "B on a site of Ge next to an interstitial F", "symbol": "B_Ge–F_i", "charge": -1, "spin_S": "1/2", "method": "Every coupling is calculated by DFT, and not measured, in the plane-wave PAW program VASP 6.6.1 (a patched build), with the tensors as in Szász, Hornos, Marsman and Gali (Phys. Rev. B 88, 075202). Each is under its method's name: the screened hybrid HSE06; DD-PBE0, an unscreened hybrid with a share of 1/ε∞ = 0.081 of exact exchange (with ε∞ from HSE06 in our DFT code); the meta-GGA r²SCAN; or the GGA PBEsol. With less exact exchange a trapped carrier tends to spread further. The cell has 216 sites, on r²SCAN's lattice from our DFT code, with the Γ point alone, a cutoff of 400 eV and the PAW files B, F, Ge_GW and Si_GW. The starting structure and the spin came from an earlier search over sites, shapes and spins, in r²SCAN and HSE06 in our DFT code. HSE06 relaxed it at that spin, aiming at forces under 0.05 eV/Å. Each method was then made self-consistent at that one structure and spin, from HSE06's orbitals. To show the one k-point's error, which is probably smaller in the hybrids, PBEsol was also run on a 2×2×2 Monkhorst–Pack mesh. The contact term includes VASP's perturbative term for the core's polarisation at B and F, which VASP finds with a GGA's potential in every method. It leaves out the frozen core's polarisation at Ge and Si. No quadrupole coupling is given for Ge, as the field gradient there depends too much on the PAW file or on spin–orbit coupling. The calculation is scalar-relativistic, with no spin–orbit coupling, and so has no g shift and no orbital term. It has no vibrations either. Nuclear spins, moments and abundances are from EasySpin's table, after Stone (IAEA INDC(NDS)-0658 and 0650).", "lab_check": "For nuclei other than transition-metal guests' own, the method passed its check against 73 measured couplings of 45 centres: HSE06's median error in a coupling's size was 7%, with 65 within 30%. DD-PBE0's was 7%, r²SCAN's 10% and PBEsol's 19%. HSE06's median error in 16 measured quadrupole couplings' sizes was 8%, and 58 of 71 centres had the point group of their source's model. Signs weren't checked, and many of the measured values were read from abstracts or from others' tables. Another 8 measured centres have no finished calculation.", "known_error": "In tests in HSE06 on a few centres, the largest coupling of the atom with the most spin changed by up to 7% in a cell twice as large (5 centres, in SiC, AlN, Si₃N₄ and HfO₂), by up to 3% with a higher cutoff and finer grids (9 centres), and by under 1% when relaxed further (10). In the first two of those tests, weaker couplings changed by up to 11% and 6%. All of those were at the Γ point. For five more centres in smaller cells of InGaZnO₄, In₂O₃ and ZnO, three of them at a mean-value point, the higher cutoff and finer grids changed none by over 4%. In narrower gaps the spin reaches further, and the errors are larger: for Se⁺ in Si, in PBEsol, 512 sites on a mesh changed the nearest Si's coupling by about 20%, and a weaker one by over a factor of two. Each PAW file was tested on a few small radicals or free ions, against all-electron X2C in PySCF in the same functional, with the coupling's operator by our own code. Each isotope below has VASP's error in a for the worst test with s-like spin, and for the worst with pure p or d spin, whose a comes from polarisation alone, where there was such a test. Those errors are percentages of the all-electron HSE06 value, and a positive one lies on the side away from zero. With p or d spin, much of r²SCAN's and PBEsol's difference from HSE06 in a is this error in the core's treatment, so b and the atoms' spins compare the functionals more fairly. The field gradients weren't tested in that way. Quadrupole couplings of B, Zn, Ga, Ge and In may be somewhat off. Searching 61 defects again, with three times the random moves, found a lower state at 7 of their 183 stable charges (4%).", "definitions": "Couplings are for H = S·A·I, with the state's whole spin S, and include the sign of the isotope's magnetic moment. The isotropic part a is the contact term. The axial part b is half of the dipolar principal value of largest size, so an axial tensor has a + 2b along its axis and a − b across it. At g = 2, 28.0 MHz splits a line by 1 mT. Vzz is the electric field gradient's principal value of largest size, and η is |Vxx − Vyy|/|Vzz|. In the methods other than HSE06, b and Vzz are from the principal values whose axes lie nearest to HSE06's. An atom's spin is the net spin, in electrons, of all the space that is nearer to it than to any other atom, so a vacancy's is shared among its neighbours. The parts by angular momentum are those within its PAW sphere, which misses much of a diffuse orbital and can take in some of a neighbour's. Places are in Å from the defect's middle. They and the axes are in the Cartesian frame of the primitive cell below. A small v is a vacancy.", "notes": ["In the search this charge was never the lowest, at any Fermi level in the gap, so it would be seen only out of equilibrium, as after light or irradiation.", "In HSE06 12% of the net spin lies on the half of the cell's atoms that are furthest from the defect and from its main spins, so its couplings probably depend on the cell's size."], "structure_in_HSE06": {"in_words": "One F lies between the sites, with 1 Si at 1.65 Å. One B lies on a 4-fold site of Ge, with 4 Si at 2.02 to 2.09 Å. Those two atoms are 2.85 Å apart. Of the host's other atoms, these have drawn apart: Ge–Si from 2.40 to 3.86 Å.", "atoms_as_element_x_y_z_spin": ["F -1.00 0.15 -1.00 0.04", "B 1.00 -0.15 1.00 0.00", "Si -0.08 1.17 -0.08 0.01", "Si 2.18 1.04 2.18 0.00", "Si -0.29 -1.36 2.11 0.00", "Si 2.11 -1.36 -0.29 0.00", "Ge -2.45 -0.74 -2.45 0.32", "Si -3.37 -1.68 -0.49 0.04", "Si -0.49 -1.68 -3.37 0.04", "Ge -1.79 2.55 0.93 0.00", "Ge 0.93 2.55 -1.79 0.00"]}, "spin_on_all_atoms_by_element": {"HSE06": {"B": 0.0, "F": 0.04, "Ge": 0.59, "Si": 0.37}, "DD-PBE0": {"B": 0.0, "F": 0.03, "Ge": 0.56, "Si": 0.4}, "r²SCAN": {"B": 0.0, "F": 0.04, "Ge": 0.56, "Si": 0.41}, "PBEsol": {"B": 0.0, "F": 0.03, "Ge": 0.53, "Si": 0.44}, "PBEsol on the mesh": {"B": 0.0, "F": 0.03, "Ge": 0.54, "Si": 0.43}}, "isotopes": {"¹⁹F": {"I": "1/2", "γ/2π_MHz/T": 40.078, "natural_abundance_percent": 100.0, "tests_on_radicals": {"with s-like spin": {"all_electron_a_in_HSE06_MHz": 999, "VASP's_error_percent": {"HSE06": -1, "r²SCAN": 7, "PBEsol": 0}}, "with pure p spin": {"all_electron_a_in_HSE06_MHz": 153, "VASP's_error_percent": {"HSE06": 32, "r²SCAN": 205, "PBEsol": 59}}, "VASP's_error_in_b_in_HSE06_percent": 1}}, "¹¹B": {"I": "3/2", "γ/2π_MHz/T": 13.663, "Q_barn": 0.04059, "natural_abundance_percent": 80.1, "tests_on_radicals": {"with s-like spin": {"all_electron_a_in_HSE06_MHz": 375, "VASP's_error_percent": {"HSE06": 1, "r²SCAN": 2, "PBEsol": 4}}, "with pure p spin": {"all_electron_a_in_HSE06_MHz": -22.0, "VASP's_error_percent": {"HSE06": 99, "r²SCAN": -81, "PBEsol": 5}}, "VASP's_error_in_b_in_HSE06_percent": 2}}, "⁷³Ge": {"I": "9/2", "γ/2π_MHz/T": -1.49, "Q_barn": -0.19, "natural_abundance_percent": 7.73, "tests_on_radicals": {"with s-like spin": {"all_electron_a_in_HSE06_MHz": -209, "VASP's_error_percent": {"HSE06": 1, "r²SCAN": -2, "PBEsol": 1}}, "with pure p spin": {"all_electron_a_in_HSE06_MHz": -60.2, "VASP's_error_percent": {"HSE06": -3, "r²SCAN": -14, "PBEsol": 0}}, "VASP's_error_in_b_in_HSE06_percent": 1}}, "²⁹Si": {"I": "1/2", "γ/2π_MHz/T": -8.465, "natural_abundance_percent": 4.6832, "tests_on_radicals": {"with s-like spin": {"all_electron_a_in_HSE06_MHz": -416, "VASP's_error_percent": {"HSE06": 1, "r²SCAN": -5, "PBEsol": 2}}, "with pure p spin": {"all_electron_a_in_HSE06_MHz": -145, "VASP's_error_percent": {"HSE06": 3, "r²SCAN": -15, "PBEsol": 8}}, "VASP's_error_in_b_in_HSE06_percent": -1}}}, "about_the_shells": "No symmetry was imposed on the runs. The approximate point group has those of the crystal's operations that keep the nearby atoms within 0.07 Å (0.2 Å in a flexible network, if its bonds match), and the main spins and their couplings within 15%, in HSE06 or on a mesh if one was run. Spins and tensors are averaged over it, since the supercell and its k-point often have less symmetry than the defect. Where they split like nuclei by more than that, the group found is too low. A shell is the nuclei of one element that lie about as far from the defect's middle and whose principal values match within about 5% of the largest, by symmetry or by chance. Its values are their mean, and its place, neighbours and axis are those of one of them. Only the defect's own atoms, those with the most spin and the most strongly coupled are given, and none that lies nearly as close to the defect's image in the next cell. The values are for one frozen structure, whose spin can be gathered on fewer atoms than ESR finds. A real centre that hops or tunnels between like distortions shows their average, and one on another of the host's sites may differ.", "approximate_point_group": "Cs", "shells": [{"nucleus": "¹⁹F", "count": 1, "role": "the defect's own", "place_Å": "-1.00 0.15 -1.00", "from_the_nearest_atom_with_the_most_spin_Å": 2.24, "neighbours": "1 Si at 1.65 Å", "spin_on_each_atom": {"HSE06": 0.038, "DD-PBE0": 0.034, "r²SCAN": 0.036, "PBEsol": 0.028, "PBEsol on the mesh": 0.034}, "spin_in_its_sphere_in_HSE06": {"s": 0.004, "p": 0.009}, "isotropic_a_MHz": {"PBEsol": 272, "PBEsol on the mesh": 394}, "core's_part_of_a_in_HSE06_MHz": -6.62, "axial_b_MHz": {"HSE06": 20.9, "DD-PBE0": 19.6, "r²SCAN": 20.3, "PBEsol": 17.2, "PBEsol on the mesh": 16.6}, "principal_values_in_HSE06_MHz": [462, 400, 399], "axis_of_b_in_HSE06": "0.67 0.33 0.67"}, {"nucleus": "¹¹B", "count": 1, "role": "the defect's own", "place_Å": "1.00 -0.15 1.00", "from_the_nearest_atom_with_the_most_spin_Å": 4.92, "neighbours": "4 Si at 2.02 to 2.09 Å", "spin_on_each_atom": {"HSE06": 0.001, "DD-PBE0": 0.001, "r²SCAN": 0.001, "PBEsol": 0.002, "PBEsol on the mesh": 0.001}, "isotropic_a_MHz": {"HSE06": -0.11, "DD-PBE0": -0.09, "r²SCAN": 0.0, "PBEsol": -0.12, "PBEsol on the mesh": -0.21}, "core's_part_of_a_in_HSE06_MHz": -0.06, "axial_b_MHz": {"HSE06": 0.18, "DD-PBE0": 0.18, "r²SCAN": 0.19, "PBEsol": 0.19, "PBEsol on the mesh": 0.17}, "principal_values_in_HSE06_MHz": [-0.29, -0.29, 0.25], "axis_of_b_in_HSE06": "0.66 0.35 0.66", "quadrupole_coupling_eQVzz/h_MHz": {"HSE06": -0.4, "DD-PBE0": -0.39, "r²SCAN": -0.41, "PBEsol": -0.36, "PBEsol on the mesh": -0.4}, "η_in_HSE06": 0.18}, {"nucleus": "⁷³Ge", "count": 1, "role": "the one with the most spin in HSE06", "place_Å": "-2.45 -0.74 -2.45", "neighbours": "1 F at 2.24 Å and 3 Si at 2.35 to 2.36 Å", "spin_on_each_atom": {"HSE06": 0.318, "DD-PBE0": 0.27, "r²SCAN": 0.295, "PBEsol": 0.213, "PBEsol on the mesh": 0.248}, "spin_in_its_sphere_in_HSE06": {"s": 0.021, "p": 0.146, "d": 0.005}, "isotropic_a_MHz": {"HSE06": -64.2, "DD-PBE0": -57.5, "r²SCAN": -61.9, "PBEsol": -53.8, "PBEsol on the mesh": -49.0}, "axial_b_MHz": {"HSE06": -16.7, "DD-PBE0": -14.1, "r²SCAN": -16.1, "PBEsol": -10.9, "PBEsol on the mesh": -13.0}, "principal_values_in_HSE06_MHz": [-97.5, -47.6, -47.4], "axis_of_b_in_HSE06": "0.60 0.53 0.60"}, {"nucleus": "²⁹Si", "count": 2, "place_Å": "-0.49 -1.68 -3.37", "from_the_nearest_atom_with_the_most_spin_Å": 2.36, "neighbours": "4 Ge at 2.36 to 2.41 Å", "spin_on_each_atom": {"HSE06": 0.045, "DD-PBE0": 0.044, "r²SCAN": 0.046, "PBEsol": 0.041, "PBEsol on the mesh": 0.041}, "spin_in_its_sphere_in_HSE06": {"s": 0.008, "p": 0.008, "d": 0.003}, "isotropic_a_MHz": {"HSE06": -76.5, "DD-PBE0": -73.6, "r²SCAN": -78.9, "PBEsol": -64.4, "PBEsol on the mesh": -52.2}, "axial_b_MHz": {"HSE06": -3.02, "DD-PBE0": -2.89, "r²SCAN": -3.08, "PBEsol": -2.62, "PBEsol on the mesh": -2.6}, "principal_values_in_HSE06_MHz": [-82.6, -73.8, -73.2], "axis_of_b_in_HSE06": "0.67 -0.54 -0.51"}, {"nucleus": "²⁹Si", "count": 1, "place_Å": "-3.36 1.23 -3.36", "from_the_nearest_atom_with_the_most_spin_Å": 2.35, "neighbours": "4 Ge at 2.35 to 2.40 Å", "spin_on_each_atom": {"HSE06": 0.037, "DD-PBE0": 0.037, "r²SCAN": 0.037, "PBEsol": 0.035, "PBEsol on the mesh": 0.036}, "spin_in_its_sphere_in_HSE06": {"s": 0.006, "p": 0.001, "d": 0.004}, "isotropic_a_MHz": {"HSE06": -55.3, "DD-PBE0": -55.3, "r²SCAN": -56.8, "PBEsol": -49.6, "PBEsol on the mesh": -36.5}, "axial_b_MHz": {"HSE06": -1.38, "DD-PBE0": -1.33, "r²SCAN": -1.42, "PBEsol": -1.23, "PBEsol on the mesh": -1.27}, "principal_values_in_HSE06_MHz": [-58.0, -54.1, -53.7], "axis_of_b_in_HSE06": "-0.57 0.60 -0.57"}, {"nucleus": "²⁹Si", "count": 1, "place_Å": "-6.10 1.20 -6.10", "from_the_nearest_atom_with_the_most_spin_Å": 5.51, "neighbours": "4 Ge at 2.39 to 2.40 Å", "spin_on_each_atom": {"HSE06": 0.032, "DD-PBE0": 0.031, "r²SCAN": 0.035, "PBEsol": 0.029, "PBEsol on the mesh": 0.03}, "spin_in_its_sphere_in_HSE06": {"s": 0.005, "p": 0.011}, "isotropic_a_MHz": {"HSE06": -48.4, "DD-PBE0": -43.8, "r²SCAN": -48.8, "PBEsol": -38.7, "PBEsol on the mesh": -47.8}, "axial_b_MHz": {"HSE06": -3.25, "DD-PBE0": -3.12, "r²SCAN": -3.41, "PBEsol": -2.91, "PBEsol on the mesh": -2.87}, "principal_values_in_HSE06_MHz": [-54.9, -45.2, -45.1], "axis_of_b_in_HSE06": "0.60 -0.52 0.60"}, {"nucleus": "²⁹Si", "count": 2, "place_Å": "-6.11 -4.41 -0.50", "from_the_nearest_atom_with_the_most_spin_Å": 5.54, "neighbours": "4 Ge at 2.38 to 2.40 Å", "spin_on_each_atom": {"HSE06": 0.021, "DD-PBE0": 0.021, "r²SCAN": 0.022, "PBEsol": 0.02, "PBEsol on the mesh": 0.02}, "spin_in_its_sphere_in_HSE06": {"s": 0.003, "p": 0.007}, "isotropic_a_MHz": {"HSE06": -30.5, "DD-PBE0": -28.0, "r²SCAN": -30.3, "PBEsol": -25.0, "PBEsol on the mesh": -31.9}, "axial_b_MHz": {"HSE06": -2.13, "DD-PBE0": -2.05, "r²SCAN": -2.24, "PBEsol": -1.91, "PBEsol on the mesh": -1.9}, "principal_values_in_HSE06_MHz": [-34.8, -28.5, -28.3], "axis_of_b_in_HSE06": "0.62 0.63 -0.47"}, {"nucleus": "⁷³Ge", "count": 1, "place_Å": "-4.72 -0.20 -4.72", "from_the_nearest_atom_with_the_most_spin_Å": 3.25, "neighbours": "4 Si at 2.40 to 2.41 Å", "spin_on_each_atom": {"HSE06": 0.022, "DD-PBE0": 0.021, "r²SCAN": 0.017, "PBEsol": 0.02, "PBEsol on the mesh": 0.022}, "spin_in_its_sphere_in_HSE06": {"s": 0.006, "p": -0.004, "d": 0.005}, "isotropic_a_MHz": {"HSE06": -22.6, "DD-PBE0": -21.2, "r²SCAN": -21.8, "PBEsol": -19.3, "PBEsol on the mesh": -21.6}, "axial_b_MHz": {"HSE06": 0.5, "DD-PBE0": 0.33, "r²SCAN": 0.6, "PBEsol": 0.17, "PBEsol on the mesh": 0.18}, "principal_values_in_HSE06_MHz": [-23.3, -23.0, -21.6], "axis_of_b_in_HSE06": "0.65 -0.39 0.65"}], "agreement_between_methods": {"about": "Each is against HSE06. The overlap is 1 − Σ|s − s′|/Σ(|s| + |s′|) over all atoms, and is 1 where their spins are the same. The counts and the mean are over the shells above that have a principal value of 5 MHz or more in HSE06, and the mean is of the changes' sizes, in the principal value whose axis lies nearest to that of HSE06's largest.", "DD-PBE0": {"overlap_of_the_atoms'_spins": 0.94, "shells_with_the_same_sign_of_a": "7 of 7", "same_strongest_shell": true, "mean_change_in_the_largest_principal_value_percent": 8}, "r²SCAN": {"overlap_of_the_atoms'_spins": 0.95, "shells_with_the_same_sign_of_a": "7 of 7", "same_strongest_shell": true, "mean_change_in_the_largest_principal_value_percent": 3}, "PBEsol": {"overlap_of_the_atoms'_spins": 0.86, "shells_with_the_same_sign_of_a": "7 of 7", "same_strongest_shell": true, "mean_change_in_the_largest_principal_value_percent": 19}}, "host_crystal": {"space_group": "F-43m", "primitive_cell_Å": ["2.7734 -2.7734 0.0000", "-2.7734 0.0000 -2.7734", "2.7734 2.7734 0.0000"], "supercell_matrix": [[3, 6, 3], [3, 0, 3], [3, 0, -3]], "nearest_image_Å": 16.6}, "run_times": ["a rough start in PBEsol or PBEsol+U, an HSE06 relaxation, and the couplings in HSE06 and then in the three other methods, and in PBEsol on a mesh, in VASP (217 atoms): 17,856 s on 32 vCPUs (AMD EPYC)."]}